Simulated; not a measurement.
{"formula": "K2ReBr4Cl2", "space_group": "C2/m", "property": "magnetic ordering temperature, exchange couplings and magnons", "method": {"name": "r²SCAN+rVV10 fit to collinear orders' energies, with a classical Monte Carlo", "program": "The DFT code and UppASD 6.0.2", "known_error": "On insulators in our tests, it came within a quarter of the measured ordering temperature for 8 of 17, and was mostly too high."}, "notes": ["The couplings are from the energies of collinear orders, with the relaxed crystal held. 14 runs were made, in cells of up to 36 atoms. The k-meshes have 12 to 24 points.", "The Curie–Weiss temperature is much rougher than an ordering temperature, and can have the wrong sign where couplings compete.", "A coupling's neighbours are the number of such pairs that an atom of its first site has, on average.", "With the same couplings, quantum spins S would have mean-field and Curie–Weiss temperatures (S + 1)/S times as large as these classical ones.", "The values leave out spin–orbit coupling.", "The remaining notes are on the crystal's structure and ground state.", "Without a U, the gap in r²SCAN+rVV10 of a compound with moments on an open d shell can be several times too narrow.", "With spin–orbit coupling a gap in r²SCAN+rVV10 is usually too narrow, so it needn't be nearer the real one than the gap without.", "The magnetic orders were compared without spin–orbit coupling, which is strong on Re, and can change which is lowest.", "r²SCAN+rVV10 can choose the wrong magnetic order, or give one to a crystal that really has none."], "caution": "Some of these results are doubtful; see the notes after them.", "structure": {"cell": {"a": 12.206, "b": 7.235, "c": 7.389, "beta": 127.74}, "sites": [["K", "4i", 0.2482, 0, 0.7704], ["Re", "2a", 0, 0, 0], ["Br", "8j", 0.0288, 0.2448, 0.2688], ["Cl", "4i", 0.241, 0, 0.1922]], "relaxed_in": "r²SCAN+rVV10", "starting_structure": "a calculated one from the Alexandria database"}, "values": {"neel_temperature_K": 10, "mean_field_temperature_K": 33, "curie_weiss_temperature_K": -87, "model_keeps_the_order": true, "magnon_bandwidth_meV": 10, "fastest_magnon_speed_km_per_s": 8.2, "mean_spins_with_what_they_induce_μB": {"Re": 3.0}, "chief_couplings": [{"pair": "Re–Re", "distance_Å": 7.05, "neighbours": 4, "spins": "half opposed", "J_meV": -1.58}, {"pair": "Re–Re", "distance_Å": 7.09, "neighbours": 4, "spins": "half opposed", "J_meV": -1.91}, {"pair": "Re–Re", "distance_Å": 7.23, "neighbours": 2, "spins": "opposed", "J_meV": -2.59}, {"pair": "Re–Re", "distance_Å": 7.39, "neighbours": 2, "spins": "opposed", "J_meV": -1.67}]}, "ground_state": {"method": "r²SCAN+rVV10", "program": "dft", "energy_above_hull_meV_per_atom": 1, "magnetic_order": "antiferromagnetic"}, "notes_on_the_results": {"notes": ["They are fitted to E = −Σ J e·e over pairs of unit vectors, so a positive J favours parallel spins. There are 4 couplings, out to 7.4 Å, which take in those of longer bonds. The fit misses the energies by 0.06 meV per spin, where those energies span 15 meV per spin.", "All of one atom's couplings add up to: Re +8.53 meV. In such a sum each counts as positive where it favours this order. In the model, parallel spins lie 16 meV per spin above this order, with the structure held.", "Cooled in UppASD, the model ends in a spiral or canted state, 0.01 meV per spin below this order. That gain is only 0.3% of the cooled state's energy. In that state the Re–Re pairs at 7.09 Å that are parallel in this order have a mean cosine of +0.77, and the Re–Re pairs at 7.09 Å that are opposed in this order have a mean cosine of −0.83. That is so near to this order that it counts as the same.", "In one direction its order has next to no stiffness, since its layers or chains are hardly coupled or since couplings cancel, and a lone layer or chain of such spins never quite orders. So the Monte Carlo's figure is only an estimate: the temperature at which the order spreads across the finite sample that was simulated, or across one of its layers. Whether and where the real crystal orders would depend on its anisotropy and on quantum fluctuations, which are left out. Couplings that oppose this order cancel 45% of those that favour it. The Monte Carlo's figure is sensitive to errors in that share.", "The magnons are from linear spin-wave theory without anisotropy. The long waves' speed in the slowest direction couldn't be settled."]}, "run_times": {"this_property": ["r²SCAN+rVV10 single point, 14 runs (spin-polarised): from 8 s (18 atoms, 24 k-points) to 27 s (36 atoms, 12 k-points) on 16 vCPUs (Intel Xeon), summing to 3.4 min.", "UppASD, classical Heisenberg Monte Carlo temperature scan with the model's ground state and spin waves (2 spins and 12 couplings per cell, supercells of some thousands of spins): 5.3 min on 16 vCPUs (AMD EPYC).", "Together these used 2.3 vCPU-hours."]}}